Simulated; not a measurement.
{"material": "amorphous Si₆₁Ti₃₀Nb₉ oxide", "nominal_atomic_percent": {"Nb": 2.96, "O": 67.16, "Si": 20.03, "Ti": 9.85}, "how_its_cells_were_made": "The learned potential PET-MAD-S 1.6 cooled 6 melts of about 98 atoms (starting temperature 3800 to 4400 K) at 83 to 97 K/ps, with its pressure corrected to DFT's, to 45% of their starting temperature, and then to 300 K in a few ps. VASP, in r²SCAN+rVV10 without spin, then relaxed each glass's atoms and volume at 0 K. Springs kept the hot anions from pairing. So fast a quench leaves more disorder than a real glass has, and the composition may really crystallise or unmix.", "cells": 6, "density": {"method": "The volume that VASP's r²SCAN+rVV10 gave after the learned potential's quench.", "known_error": "It was 4% from the measured density (root mean square) in 45 oxide glasses and dense films.", "g_per_cm3": 2.72}, "thermal_conductivity": {"method": "Calculated by the harmonic theory of Allen and Feldman, in r²SCAN+rVV10 without spin, by our plane-wave PAW DFT code. That relaxed each cell's atoms again at its volume, to 0.003 eV/Å, and found its force constants by perturbation theory, at 500 eV and Γ. They were interpolated to 4×4×4 wavevectors, with the long-ranged forces of the Born charges. A mode's diffusivity sums its couplings to the others by the heat flux, and we gave that sum's delta function a Gaussian's standard deviation of 1.3 to 1.4 meV, which is four spacings of the lower half of the modes. The modes have Bose–Einstein statistics, and the structure is frozen at every temperature. Anharmonicity, the long free paths of sound waves, any electrons' heat and a film's interfaces are left out.", "known_error": "It usually reads low, and it failed its check on films. For about 55 bulk oxide glasses at room temperature, it gave a median 0.8 of the measured value, and 0.65 to 1.1 for eight in ten. About a quarter of those were measured as diffusivities, which we multiplied by our own heat capacities. For 19 oxide and nitride films the median was 0.8 too, but that range was 0.5 to 1.6, and it predicted the changes between one laboratory's films no better than assuming none. In–Zn and In–Ga–Zn oxides read 0.45 to 0.75, and no oxide of Hf or Zr could be checked. Other temperatures are nearly unchecked, and the cold values can be much lower still, as Si₃N₄'s was at 100 K.", "numerical_tests": "In tests on three to fourteen oxide cells each, other k-points, a higher cutoff or HSE06 moved the value at 300 K by under 2%. Twice the atoms moved Al₂O₃'s by 2%, and SiO₂'s by −1 ± 8%. VASP's force constants, with our own sum, agreed within 3% in two cells.", "at_300_k_w_per_m_k": 0.828, "its_standard_error_over_the_cells": 0.01, "by_cell_at_300_k_w_per_m_k": {"1": 0.794, "2": 0.87, "3": 0.86, "4": 0.82, "5": 0.826, "6": 0.797}, "thermal_diffusivity_at_300_k_mm2_per_s": 0.454, "by_temperature_w_per_m_k": {"100 K": 0.441, "150 K": 0.594, "200 K": 0.697, "250 K": 0.771, "300 K": 0.828, "400 K": 0.906, "500 K": 0.955, "600 K": 0.987}}, "minimum_thermal_conductivity": {"method": "Cahill and Pohl's formula, for comparison, with the speeds of sound from Voigt's averages of VASP's r²SCAN+rVV10 elastic constants. For those a learned potential proposed how the ions follow a strain.", "known_error": "For about 75 oxides and nitrides, the value at 300 K was a median 1.0 times the measured one, and 0.7 to 1.6 for eight in ten. Such cells' Young's moduli average about a fifth under the measured ones, so the speeds are probably a tenth low.", "longitudinal_and_transverse_speeds_km_per_s": [5.13, 3.01], "at_300_k_w_per_m_k": 0.93, "at_high_temperature_w_per_m_k": 1.0}, "thermodynamics": {"method": "Our harmonic sums over the same r²SCAN+rVV10 modes of our DFT code, at constant volume.", "known_error": "They weren't checked against measurements. They leave out anharmonicity, expansion, the glass transition and the configurational entropy.", "heat_capacity_j_per_g_k": {"100 K": 0.258, "150 K": 0.394, "200 K": 0.506, "250 K": 0.597, "300 K": 0.671, "400 K": 0.781, "500 K": 0.853, "600 K": 0.901}, "vibrational_entropy_at_300_k_j_per_k_and_mole_of_atoms": 16.1, "zero_point_energy_mev_per_atom": 92.6}, "vibrations": {"method": "Our sums over the same harmonic r²SCAN+rVV10 modes and Allen–Feldman diffusivities of our DFT code, with the cells pooled. A participation ratio is 1 where all atoms share a mode's energy equally.", "known_error": "They weren't checked against measurements. In four cells of various glasses, VASP's wavenumbers agreed within about 5 cm⁻¹ (root mean square). So small a cell describes the lowest band poorly, and overstates a localised mode's participation ratio.", "columns": ["per cent of the modes", "their mean diffusivity in mm²/s", "per cent of the conductivity at 300 K", "their mean participation ratio at Γ", "per cent of the infrared intensity at Γ, by the Born charges of every cell"], "by_wavenumber_per_cm": {"0 to 100": [7.6, 0.81, 20.9, 0.44, 0.2], "100 to 200": [13.2, 0.673, 29.2, 0.49, 0.9], "200 to 300": [14.2, 0.49, 21.3, 0.46, 2.3], "300 to 400": [13.6, 0.322, 12.0, 0.43, 7.4], "400 to 500": [9.9, 0.261, 6.2, 0.38, 9.3], "500 to 600": [6.8, 0.232, 3.1, 0.3, 5.7], "600 to 700": [6.6, 0.225, 2.4, 0.26, 11.0], "700 to 800": [6.1, 0.216, 1.7, 0.24, 11.1], "800 to 900": [5.4, 0.169, 0.9, 0.17, 13.3], "900 to 1000": [5.4, 0.229, 1.0, 0.18, 18.8], "1000 to 1100": [6.4, 0.232, 0.9, 0.19, 14.0], "1100 to 1200": [4.0, 0.249, 0.4, 0.12, 4.8], "1200 to 1300": [0.8, 0.102, 0.0, 0.04, 1.1]}}, "dielectric_response": {"method": "Perturbation theory in r²SCAN+rVV10 by our DFT code, on a shifted 2×2×2 mesh, with the ions' part from the harmonic modes at Γ. One soft mode can dominate that part in a cell, so these are medians over every cell.", "known_error": "These weren't themselves checked against measurements. In 356 oxide cells both constants were a median 2% above those of a method in VASP, whose static constant erred by about 25% against measured oxides. That one was 1.6 to 1.8 times too high for five of nine films with much La or Zr, and only 0.4 to 0.6 of the four highest measured constants, those of Nb₂O₅, SrTa₂O₆, LaLuO₃ and a bismuth borate.", "electronic_dielectric_constant": 2.92, "static_dielectric_constant": 6.91, "mean_born_charges_e": {"Nb": 5.06, "O": -1.92, "Si": 3.61, "Ti": 4.24}}, "run_times": ["r²SCAN+rVV10 relaxation, perturbation theory with a field and Allen–Feldman sums in our DFT code, 6 runs (97 to 104 atoms): 401 to 550 s each on 16 vCPUs (AMD EPYC)."]}